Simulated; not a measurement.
{"formula": "ZnFe2O4", "space_group": "Fd-3m", "property": "the electronic and static permittivities, Born charges and optical vibrations at Γ", "method": {"name": "the dielectric response, starting from the crystal as relaxed in HSE06+D3", "program": "our DFT code", "run_in": "HSE06+D3", "as_run": ["Our DFT code calculated the response to a field and the vibrations at Γ by perturbation theory in HSE06+D3, for the relaxed crystal, in its magnetic order. The force constants come from a coarser k-mesh than usual, on which soft polar vibrations come out too soft."], "by_quantity": ["birefringence: HSE06+D3, of the electrons alone, at long wavelengths; in size", "refractive index: HSE06+D3, of the electrons alone, at long wavelengths"], "in_general": "Perturbation theory gives the electronic permittivity and, except in most magnets, the Born charges. Where it can't take the ground state's functional, another stands in. Harmonic vibrations give the ions' part. Against measurements, r²SCAN's electronic permittivity was typically 5% off (HSE06's 2%), at worst 31% high or 66% low, and the top frequency 3%. Across 120 crystals, r²SCAN's static permittivity was typically 4% off below 20, and 21% above. Our DFT code gives the electrons' response and force constants. A repeat uses VASP. Our own scripts take slopes where runs give only forces or Berry phases, impose symmetry and sum rules, find the modes, and apply Gonze and Lee's formulas."}, "notes": ["Our DFT code calculated the response to a field and the vibrations at Γ by perturbation theory in HSE06+D3, for the relaxed crystal, in its magnetic order. The force constants come from a coarser k-mesh than usual, on which soft polar vibrations come out too soft."], "values": {"electronic_permittivity": 4.65, "static_permittivity": 15.6, "refractive_index": 2.157, "birefringence": 0, "lowest_optical_vibration_at_Γ_in_cm⁻¹": 125, "highest_vibration_at_Γ_without_the_longitudinal_shift_in_cm⁻¹": 694, "highest_vibration_at_Γ_with_the_longitudinal_shift_in_cm⁻¹": 694}, "structure": {"origin_choice": 2, "cell": {"a": 8.4}, "sites": [["Zn", "8a", 0.125, 0.125, 0.125], ["Fe", "16d", 0.5, 0.5, 0.5], ["O", "32e", 0.2601, 0.2601, 0.2601]], "relaxed_in": "HSE06+D3", "starting_structure": "a measured one from the Crystallography Open Database"}, "notes_on_the_results": {"notes": ["Electronic permittivity ε∞, with the ions held: 4.65. Well below the gap and above the vibrations, the mean gives a refractive index of 2.157.", "Born charges in e, as means over directions: Zn +2.43, Fe +3.43 (principal values +2.75, +2.75 and +4.80), O −2.32.", "Static permittivity, with the ions free and the cell held: 15.6. Of the 11.0 that the ions add to the mean, 8.72 comes from the vibration at 315 cm⁻¹ (kinetic energy 46% O, 44% Fe and 10% Zn) and 1.55 from that at 366 cm⁻¹ (58% Fe and 34% O). The polar vibrations' mean frequency, weighted by what each adds and taken over inverse squares, is 327 cm⁻¹.", "Optical vibrations at Γ, without the longitudinal shift, in cm⁻¹: 125 (×3), 173* (×3), 182 (×3), 219 (×2), 315* (×3), 338 (×3), 361 (×2), 366* (×3), 374 (×3), 436, 470 (×3), 498 (×2), 544* (×3), 598 (×3), 664, 694. Those marked * are infrared-active. The lowest one's kinetic energy is 92% Fe, and the highest one's 100% O. With the field that a long polar wave brings, the polar vibrations reach 657 cm⁻¹ at most, so the highest frequency is still the 694 of one that isn't polar."]}, "run_times": {"this_calculation": ["Our DFT code, HSE06+D3 DFPT Γ-point phonons with their ground state (14 atoms, 3×3×3 k-mesh, spin-polarised): 4.8 min on 16 vCPUs (Intel Xeon).", "Our DFT code, HSE06 single point (14 atoms, 3×3×3 k-mesh, spin-polarised): 32 s on 16 vCPUs (Intel Xeon).", "Our DFT code, HSE06 DFPT permittivity and Born charges with their ground state (14 atoms, 3×3×3 k-mesh, 6×6×6 k-mesh for the field's response in a reduced basis, 2×2×2 k-mesh for the exact exchange in that response, spin-polarised): 8.3 min on 16 vCPUs (AMD EPYC).", "Together these used 3.6 vCPU-hours."]}}